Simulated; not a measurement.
{"formula": "Sc4Ir7Ga6", "space_group": "Im-3m", "property": "relaxed structure and formation energy", "method": {"name": "r²SCAN", "program": "dft", "known_error": "On alloys and other crystals with few anions or none in our tests, it missed measured formation enthalpies by 0.05 eV per atom and volumes by 1.5% on average. Its competing phases and elements may have used any of our builds. Put on one zero, their energies agreed within 0.13 meV per atom in nine of ten, but about one magnetic run in fifty ended in another state."}, "notes": ["A learned potential took the relaxation's first steps, and DFT finished it. No distortion of lower symmetry was looked for, except any that an order of spins or orbitals brings, so the crystal may be unstable against one.", "The values with spin–orbit coupling rest on a further run, with no atom moved. All the others leave it out.", "The hull is built from a list of measured and predicted phases of these elements, in the same method. Most of those were relaxed by a learned potential and then loosely by DFT, which in a few left the potential's cell as it was.", "In our tests the cohesive energies of 22 transition metals missed by 0.4 eV per atom on average, and a compound carries its elements' errors in proportion.", "The states at the Fermi level are averaged over about 0.1 eV.", "A label such as Ir1 counts that element's sites, in the structure's order.", "The formation energy is relative to hcp Sc (ferromagnetic in r²SCAN, unlike the real metal; the moments lower that metal by about 40 meV per Sc atom), fcc Ir and α-Ga.", "Our list of phases has no other structure of this formula, so none was compared."], "values": {"formation_energy_eV_per_atom": -0.823, "energy_above_hull_meV_per_atom": 13, "cohesive_energy_eV_per_atom": 5.71, "band_gap_eV": 0.0, "states_at_fermi_level_per_eV_per_atom": 0.36, "unenhanced_sommerfeld_coefficient_mJ_per_K2_per_mol_of_atoms": 0.85, "density_g_per_cm3": 11.92, "volume_Å3_per_atom": 15.92, "magnetic_order": "none", "formation_energy_with_spin_orbit_eV_per_atom": -0.817, "band_gap_with_spin_orbit_eV": 0.0, "states_at_fermi_level_with_spin_orbit_per_eV_per_atom": 0.43, "dimensions_of_bonding": 3, "is_polar": false, "nearest_neighbours_Å": {"Ir–Ga": 2.51, "Sc–Ir": 2.88}, "neighbours": {"Sc": "6 Ir at 2.88 Å and 6 Ga at 2.92 Å [distorted cuboctahedron]", "Ir1": "6 Ga at 2.51 Å [octahedron]", "Ir2": "4 Ga at 2.57 Å, 4 Ir at 2.88 Å and 4 Sc at 2.88 Å [cuboctahedron]", "Ga": "5 Ir (1 at 2.51 and 4 at 2.57 Å) and 4 Sc at 2.92 Å"}, "shortest_distances_of_other_pairs_Å": {"Ga–Ga": 3.12}, "lowest_mixture_of_other_formulas": [{"formula": "ScIr2Ga", "space_group": "Fm-3m", "share_of_atoms": 0.532, "formation_energy_eV_per_atom": -0.872, "structure_is_from": "the Materials Project"}, {"formula": "Sc6Ir5Ga7", "space_group": "P6_3/mcm", "share_of_atoms": 0.306, "formation_energy_eV_per_atom": -0.943, "structure_is_from": "OQMD"}, {"formula": "Ir3Ga5", "space_group": "P-4n2", "share_of_atoms": 0.161, "formation_energy_eV_per_atom": -0.517, "structure_is_from": "the Materials Project"}], "energy_above_that_mixture_meV_per_atom": 13}, "structure": {"cell": {"a": 8.15}, "sites": [["Sc", "8c", 0.25, 0.25, 0.25], ["Ir", "2a", 0, 0, 0], ["Ir", "12d", 0.25, 0, 0.5], ["Ga", "12e", 0.3083, 0, 0]], "relaxed_in": "r²SCAN", "before_relaxation": {"source": "a calculated one from the Alexandria database", "space_group": "Im-3m", "cell": {"a": 8.213}, "sites": [["Sc", "8c", 0.25, 0.25, 0.25], ["Ir", "2a", 0, 0, 0], ["Ir", "12d", 0.25, 0, 0.5], ["Ga", "12e", 0.3072, 0, 0]]}}, "notes_on_the_results": {"notes": ["The relaxed crystal is itself among the listed phases, one from Alexandria.", "No lower state came from starting with parallel spins."]}, "run_times": {"relaxation_and_ground_state": ["The learned potential PET-MAD, first guess at the structure, which DFT may not use (17 atoms): 8 s on 4 vCPUs (AMD EPYC).", "r²SCAN single point, 5 runs (17 atoms): from 9 s (5×5×5 k-mesh, light settings) to 17 s (7×7×7 k-mesh) on 4 vCPUs (AMD EPYC), summing to 71 s.", "r²SCAN relaxation (17 atoms, 6×6×6 k-mesh, 4 steps): 10 s on 16 vCPUs (AMD EPYC).", "r²SCAN single point with band energies (17 atoms, 6×6×6 k-mesh, bands at 50 k-points): 10 s on 16 vCPUs (AMD EPYC).", "r²SCAN single point with density of states (17 atoms, 4×4×4 k-mesh, 8×8×8 k-mesh for the density of states): 16 s on 4 vCPUs (AMD EPYC).", "r²SCAN+SOC single point with density of states (17 atoms, 4×4×4 k-mesh, 8×8×8 k-mesh for the density of states): 16 s on 16 vCPUs (AMD EPYC).", "Together these used 16 vCPU-minutes."]}}